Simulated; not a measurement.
{"formula": "La2S3", "space_group": "Pnma", "property": "point defect", "of": {"defect": "N on S's site", "site": ["S", "4c", 0.1462, 0.25, 0.7802]}, "method": {"name": "r²SCAN+rVV10 supercell at one k-point, searched from several starting structures in PBEsol, corrected for its size, and set against HSE06's band edges", "program": "VASP 6.6.1, with our DFT code for the band edges and the permittivity, and pydefect 0.10.1 for the correction", "known_error": "Twenty-four acceptors' levels were 0.26 eV from measured ones on average, and mostly too deep; formation energies were 0.5 eV off for Schottky and Frenkel pairs, nearly all in halides, and a like calculation of neutral oxygen vacancies was 0.8 eV off."}, "notes": ["Charges from +3 to −1 were calculated, in a supercell of 80 atoms whose images lie 11.2 Å apart. There, at one mean-value k-point, away from Γ, VASP relaxed 17 defect structures with PBEsol, and then, with r²SCAN+rVV10, the best at each charge that the defect held. A relaxation stops, often at its first step in the second functional, once it is predicted to gain under 4 meV more in the first or 8 meV in the second, and that gain is counted. One that runs out of steps may have up to 50 meV left. The size correction (after Kumagai and Oba) uses a static permittivity of 18 to 20 by axis. Of three sites it is on the one that is lowest at a charge of −1, by 0.27 and 0.50 eV in PBEsol. Its other charges were started only there, and on another site its levels may differ.", "N₂ is taken as no richer than at 1000 K and 1 bar, and all else is at 0 K.", "The remaining notes are on the crystal's structure and ground state.", "The gap in r²SCAN+rVV10 is typically 20 to 30% too narrow, by our tests."], "caution": "Some of these results are doubtful; see the notes after them.", "values": {"host_band_gap_eV": 1.73, "stable_charges": [2, 1, -1], "transition_levels": [{"charges": "+2/+1", "above_valence_band_eV": 0.23, "below_conduction_band_eV": 1.49}, {"charges": "+1/-1", "above_valence_band_eV": 0.89, "below_conduction_band_eV": 0.84}], "formation_energy_with_fermi_level_at_valence_band_top_eV": {"+3": 1.7, "+2": 0.87, "+1": 1.11, "-1": 2.88}, "formation_energy_with_fermi_level_in_mid_gap_eV": 1.97, "growth_for_these_energies": {"favours_the_defect": "most", "chemical_potentials_from_elements_at_0_K_eV": {"N": -1.03, "S": -2.32}, "in_equilibrium_with": ["N₂ gas at 1000 K and 1 bar", "solid La₃NS₃ from the Materials Project"]}, "unpaired_electrons": {"+2": 1, "+1": 0, "-1": 0}}, "structure": {"cell": {"a": 7.587, "b": 4.15, "c": 15.844}, "sites": [["La", "4c", 0.145, 0.25, 0.2045], ["La", "4c", 0.2645, 0.25, 0.9558], ["S", "4c", 0.0103, 0.25, 0.3903], ["S", "4c", 0.1462, 0.25, 0.7802], ["S", "4c", 0.3714, 0.25, 0.567]], "relaxed_in": "r²SCAN+rVV10", "starting_structure": "a measured one from the Crystallography Open Database"}, "ground_state": {"method": "r²SCAN+rVV10", "program": "our DFT code", "energy_above_hull_meV_per_atom": 0, "magnetic_order": "none"}, "notes_on_the_results": {"notes": ["Aligned by the mean electrostatic potential, HSE06's valence-band top lies 0.32 eV below r²SCAN+rVV10's, and its conduction-band bottom 0.12 eV above r²SCAN+rVV10's, whose gap is 1.29 eV with the supercell's settings. Unless it is said below, a deep level stays put while those edges move, so its depth changes by that edge's shift.", "The level (+1/−1) takes more than one electron at once (negative U), and there the charge 0 lies 0.82 eV higher by a hydrogen-like estimate.", "At a charge of −1, it has 3 La at 2.34 to 2.39 Å and 1 S at 3.38 Å, where S had 5 La at 2.87 to 3.04 Å and 1 S at 3.20 Å (of which 2 La are now 3.37 to 3.40 Å away), and lies 0.5 Å off the site. At a charge of +1, it has 1 S at 1.78 Å and 3 La at 2.51 to 2.57 Å, where S had 5 La at 2.87 to 3.04 Å and 1 S at 3.20 Å (of which 2 La are now 3.85 Å away), and lies 1.2 Å off the site. At a charge of +2, with one unpaired electron and 76% of the atoms' spin on one N and one S, it has 1 S at 1.70 Å and 3 La at 2.62 to 2.68 Å, where S had 5 La at 2.87 to 3.04 Å and 1 S at 3.20 Å (of which 2 La are now 3.98 Å away), and lies 1.3 Å off the site.", "Much of the conduction-band bottom lies on La, whose 4f levels r²SCAN+rVV10 misplaces, so the defect's levels are less sure than usual. That near the valence-band top, and at so high a charge, (+2/+1) may not lie in the gap at all, given the error of the correction for the cell's size.", "At a charge of +3, where it isn't stable, the last carriers may be the band's own, which only so small a cell holds near the defect. The level (+2/+1) lies inside r²SCAN's own valence band, and would leave the gap if it moved with that edge to HSE06's. Only the nearest neighbours are listed, so longer bonds may be left out.", "The remaining notes are on the crystal's structure and ground state.", "Learned potentials relaxed some other structures of this formula and put them higher, and DFT didn't calculate them, so one may still be lower."]}, "run_times": {"this_property": ["Our DFT code, r²SCAN single point, 2 runs (20 atoms): 29 s (24 k-points) and 52 s (80 k-points) on 4 vCPUs (AMD EPYC).", "Our DFT code, r²SCAN single point with band energies (20 atoms, 24 k-points, bands at 44 k-points): 15 s on 16 vCPUs (AMD EPYC).", "Our DFT code, r²SCAN single point with band energies (20 atoms, 24 k-points, bands at 4 k-points): 21 s on 4 vCPUs (AMD EPYC).", "Our DFT code, HSE06 single point with band energies (20 atoms, 30 k-points, bands at 1 k-point): 2.1 min on 32 vCPUs (AMD EPYC).", "Our DFT code, r²SCAN single point with band energies (20 atoms, 40 k-points, bands at 4 k-points): 22 s on 4 vCPUs (AMD EPYC).", "Our DFT code, r²SCAN DFPT Γ-point phonons, permittivity and Born charges with their ground state (20 atoms, 40 k-points, further k-points of its own for the field's response): 1.7 min on 16 vCPUs (AMD EPYC).", "pydefect, finite-size charge corrections, 18 runs: 2 to 3 s each on 4 vCPUs, summing to 39 s.", "Its runs, timed or not, include those on the perfect crystal, and any on an element, but not those behind its hull of competing phases."]}}